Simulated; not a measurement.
{"formula": "C20H13NO2", "space_group": "P2_1", "property": "effective masses", "method": {"name": "r²SCAN+rVV10 without spin–orbit coupling or phonons, as the bare bands' conductivity masses, averaged over each edge's carriers at 300 K", "program": "The DFT code and BoltzTraP2 26.3.1"}, "notes": ["A carrier's mass is the harmonic mean over directions.", "The distance to the next band is the least at one k-point, among the states within 0.1 eV of the edge.", "A density-of-states mass gives the effective density of states at 300 K, and can lie under the conductivity mass where a band isn't parabolic.", "Coordinates of k are in the reciprocal axes of the conventional cell.", "The remaining notes are on the crystal's structure and ground state.", "In a crystal of molecules, the gap in r²SCAN+rVV10 was typically 35 to 45% narrower than by G₀W₀ in our tests."], "structure": {"cell": {"a": 7.64, "b": 7.515, "c": 12.86, "beta": 102.94}, "sites": [["C", "2a", 0.0056, 0, 0.2926], ["C", "2a", 0.0291, 0.5142, 0.2978], ["C", "2a", 0.0309, 0.0557, 0.819], ["C", "2a", 0.0303, 0.1651, 0.9934], ["C", "2a", 0.0599, 0.6381, 0.1123], ["C", "2a", 0.0515, 0.9033, 0.4763], ["C", "2a", 0.1182, 0.9737, 0.3918], ["C", "2a", 0.1314, 0.3628, 0.541], ["C", "2a", 0.1351, 0.9314, 0.6766], ["C", "2a", 0.1758, 0.4528, 0.7263], ["C", "2a", 0.1754, 0.8767, 0.58], ["C", "2a", 0.2077, 0.1084, 0.0315], ["C", "2a", 0.2097, 0.0001, 0.8577], ["C", "2a", 0.242, 0.3849, 0.6417], ["C", "2a", 0.2677, 0.9252, 0.7685], ["C", "2a", 0.2959, 0.473, 0.8349], ["C", "2a", 0.2996, 0.0244, 0.9636], ["C", "2a", 0.3453, 0.8015, 0.5873], ["C", "2a", 0.3963, 0.7221, 0.4991], ["C", "2a", 0.4796, 0.7902, 0.6856], ["H", "2a", 0.0377, 0.7338, 0.9528], ["H", "2a", 0.0602, 0.0573, 0.2292], ["H", "2a", 0.072, 0.6336, 0.3452], ["H", "2a", 0.1449, 0.4242, 0.3126], ["H", "2a", 0.1972, 0.6835, 0.1406], ["H", "2a", 0.1872, 0.3089, 0.4773], ["H", "2a", 0.2577, 0.0129, 0.4044], ["H", "2a", 0.2641, 0.3728, 0.8896], ["H", "2a", 0.2734, 0.1336, 0.1141], ["H", "2a", 0.2791, 0.6026, 0.8698], ["H", "2a", 0.3824, 0.3479, 0.6541], ["H", "2a", 0.4365, 0.4575, 0.8315], ["H", "2a", 0.4374, 0.9809, 0.9908], ["O", "2a", 0.3719, 0.225, 0.3015], ["O", "2a", 0.4335, 0.863, 0.7755], ["N", "2a", 0.4389, 0.6509, 0.4286]], "relaxed_in": "r²SCAN+rVV10", "starting_structure": "a measured one from the Crystallography Open Database"}, "values": {"electron_mass_mₑ": 4.4, "electron_masses_by_direction_mₑ": {"along b": 3.9, "at 6° from the normal to the bc plane": 4.1, "at 6° from c": 5.5}, "electron_density_of_states_mass_mₑ": 3.3, "effective_density_of_conduction_states_at_300_K_per_cm3": 1.5e+20, "conduction_bottom_at": "zone-boundary point k = (0, 0, 0.5)", "distance_to_the_next_conduction_band_eV": 0.12, "hole_mass_mₑ": 6.2, "hole_masses_by_direction_mₑ": {"at 15° from a": 3.6, "along b": 6.5, "at 15° from the normal to the ab plane": 19}, "hole_density_of_states_mass_mₑ": 8.8, "effective_density_of_valence_states_at_300_K_per_cm3": 6.5e+20, "valence_top_at": "near k = (0.5, 0.39, −0.03)", "distance_to_the_next_valence_band_eV": 0.0}, "ground_state": {"method": "r²SCAN+rVV10", "program": "dft", "energy_above_hull_meV_per_atom": 219, "magnetic_order": "none"}, "notes_on_the_results": {"notes": ["The remaining notes are on the crystal's structure and ground state.", "Its volume ends 6% smaller than in the measured structure from which it began. The calculation leaves out thermal and zero-point expansion."], "on_the_method": {"known_error": "We have no test on crystals of molecules or on bands as narrow as its electrons' and holes', whose masses depend strongly on the functional, and whose real carriers often hop as small polarons."}}, "run_times": {"this_property": ["r²SCAN+rVV10 single point with band energies, 6 runs (72 atoms, 12 k-points): from 10 s (bands at 1 k-point) to 3.2 min (bands at 320 k-points) on 16 vCPUs, summing to 9.7 min.", "BoltzTraP2, band interpolation and Boltzmann transport (72 atoms, 5 bands, 399 irreducible k-points): 3 s on 4 vCPUs (AMD EPYC).", "Together these used 2.6 vCPU-hours."]}}